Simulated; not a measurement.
{"formula": "CsHS2O6F2", "space_group": "C2/c", "property": "electric field gradients and quadrupole couplings", "method": {"name": "r²SCAN", "program": "dft", "known_error": "In our tests on 74 crystals, 83 quadrupole couplings of various elements lay typically 10% from the measured ones, and within 25% four times in five, though small ones can be far off."}, "notes": ["The gradients are for atoms at rest. Vzz is the tensor's principal value of largest size. A coupling is the size of eQVzz/h, for the isotope's tabulated quadrupole moment Q (Stone, IAEA, INDC(NDS)-0833, 2021). A site's number counts its element's sites in the structure's order.", "Our tests had no ²H. Where water or a CH₃, NH₃ or NH₄ group turns, a measured coupling is an average, and can be far smaller.", "The remaining notes are on the crystal's structure and ground state.", "The gap in r²SCAN is typically 20 to 30% too narrow, by our tests."], "caution": "Some of these results are doubtful; see the notes after them.", "values": {"sites": {"Cs": {"Vzz_1e21_V_per_m2": -2.26, "asymmetry": 0.85, "isotope": "133Cs", "quadrupole_coupling_size_MHz": 0.187, "highest_NQR_line_MHz": 0.037}, "H": {"Vzz_1e21_V_per_m2": 0.54, "asymmetry": 0.72, "isotope": "2H", "quadrupole_coupling_size_MHz": 0.038, "highest_NQR_line_MHz": 0.035}, "S": {"Vzz_1e21_V_per_m2": 9.09, "asymmetry": 0.57, "isotope": "33S", "quadrupole_coupling_size_MHz": 15.3, "highest_NQR_line_MHz": 8.03}, "O1": {"Vzz_1e21_V_per_m2": 12.4, "asymmetry": 0.16, "Vzz_axis": "towards a neighbouring S", "isotope": "17O", "quadrupole_coupling_size_MHz": 7.66, "highest_NQR_line_MHz": 2.29}, "O2": {"Vzz_1e21_V_per_m2": 12.4, "asymmetry": 0.17, "Vzz_axis": "towards a neighbouring S", "isotope": "17O", "quadrupole_coupling_size_MHz": 7.65, "highest_NQR_line_MHz": 2.28}, "O3": {"Vzz_1e21_V_per_m2": 14.2, "asymmetry": 0.31, "Vzz_axis": "towards a neighbouring S", "isotope": "17O", "quadrupole_coupling_size_MHz": 8.78, "highest_NQR_line_MHz": 2.59}, "F": {"Vzz_1e21_V_per_m2": 24.1, "asymmetry": 0.01}}}, "structure": {"cell": {"a": 13.642, "b": 7.655, "c": 9.483, "beta": 129.38}, "sites": [["Cs", "4e", 0, 0.1156, 0.25], ["H", "4c", 0.25, 0.25, 0], ["S", "8f", 0.1711, 0.3474, 0.7179], ["O", "8f", 0.0768, 0.2142, 0.6455], ["O", "8f", 0.2193, 0.3853, 0.6245], ["O", "8f", 0.2263, 0.1641, 0.0811], ["F", "8f", 0.1015, 0.4784, 0.2015]], "relaxed_in": "r²SCAN", "starting_structure": "a calculated one from the Materials Project"}, "ground_state": {"method": "r²SCAN", "program": "dft", "energy_above_hull_meV_per_atom": 0, "magnetic_order": "none"}, "notes_on_the_results": {"notes": ["By Löwdin's projections, O1's p orbital along the axis of Vzz holds 1.44 electrons, and the two across it 1.74 each on average; O2's p orbital along the axis of Vzz holds 1.44 electrons, and the two across it 1.74 each on average; O3's p orbital along the axis of Vzz holds 1.41 electrons, and the two across it 1.77 each on average. These counts move charge from anions to cations, so they compare only between sites with like neighbours, and to about 0.03 electron. In our tests such counts followed large changes of a gradient, but not always those of about 10%.", "Where the asymmetry is near 1, Vzz's sign and axis say little."]}, "run_times": {"this_property": ["r²SCAN single point with electric field gradients (24 atoms, 100 k-points): 8 s on 16 vCPUs (AMD EPYC).", "r²SCAN single point (24 atoms, 100 k-points): 14 s on 16 vCPUs (AMD EPYC).", "Together these used 5.9 vCPU-minutes."]}}